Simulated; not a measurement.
{"series": "NiCl2* + H* → NiCl* + HCl*, on the clean faces of conductors", "what_changes": "the face", "about": "These values are gathered from the members' own records, and the series may have further members that aren't given here. A pair of members is compared in the methods that have both. The methods disagree on it if two put it in opposite orders, each by more than any stated margin, and it's otherwise too close to tell if one is within that margin. Signs are counted likewise. A percentage is null where the mean size is within the margin. Agreement between methods doesn't show that they're right.", "quantities": [{"quantity": "the reaction's energy, in eV", "methods_and_checks": ["Plane-wave PAW DFT. rev-vdW-DF2 made the structures and vibrations, from starts that learned potentials proposed, and r²SCAN+rVV10, optB88-vdW and RPBE are single points on those structures. optB88-vdW is close kin to rev-vdW-DF2, so their agreement shows little, and RPBE has no dispersion, so it binds large fragments too weakly. A star marks what is adsorbed. Each fragment is alone in its cell on a clean face, where a film that grows is crowded and rough. Energies are electronic, with no zero-point energy unless they say so. Against 9 binding energies of H, O and small molecules on Ru, Rh and Ir, derived from measurements, the mean absolute error was 0.33 eV (29% of the mean size) in rev-vdW-DF2, 0.49 (43%) in r²SCAN+rVV10, 0.33 (29%) in optB88-vdW and 0.29 (25%) in RPBE. In rev-vdW-DF2, all of them were too strong. RPBE's error is mostly that of NH₃ and two alkanes, which it binds too weakly or not at all. In rev-vdW-DF2, 7 differences between them of over 0.2 eV (0.61 on average) were 25% off, and 100% had the right sign. So rev-vdW-DF2 missed our pass mark (0.2 eV and 25%, with differences under 50% off and 85% right in sign). Trends between faces are barely tested. No measured case had a halogen, a precursor or a large ligand, or was on Mo or a compound. In all 26 whole reactions that were checked against tabulated enthalpies (of metal halides, carbonyls and RuO₄), all four methods put the way from the gaseous precursor to the film too far uphill, by a mean 1.6 to 1.9 eV a molecule (47% to 57% of the mean size). Their spread doesn't show this error, and how it's shared among the steps is unknown."], "members": [{"member": "Ni(111)", "rev-vdW-DF2": 1.83, "r²SCAN+rVV10": 2.04, "optB88-vdW": 1.77, "RPBE": 1.53}, {"member": "NiAl(110)", "rev-vdW-DF2": 1.26, "r²SCAN+rVV10": 1.51, "optB88-vdW": 1.21, "RPBE": 1.0}, {"member": "NiSi(010)", "rev-vdW-DF2": 1.03, "r²SCAN+rVV10": 1.21, "optB88-vdW": 1.01, "RPBE": 0.93}, {"member": "NiSi(111)", "rev-vdW-DF2": 1.14, "r²SCAN+rVV10": 1.37, "optB88-vdW": 1.16, "RPBE": 0.94}, {"member": "NiSi₂(111)", "rev-vdW-DF2": 0.49, "r²SCAN+rVV10": 0.5, "optB88-vdW": 0.62, "RPBE": 0.27}, {"member": "Ni₂Al₃(10-11)", "rev-vdW-DF2": 1.97, "r²SCAN+rVV10": 2.21, "optB88-vdW": 2.07, "RPBE": 1.85}, {"member": "δ-Ni₂Si(100)", "rev-vdW-DF2": 0.89, "r²SCAN+rVV10": 0.91, "optB88-vdW": 0.91, "RPBE": 0.83}], "agreement": {"margin": 0.05, "all methods but RPBE": {"on_each_member's_sign": {"agree": 7, "disagree": 0}, "on_each_pair's_order": {"agree": 20, "disagree": 0, "too_close_to_tell": 1}}, "all methods": {"on_each_member's_sign": {"agree": 7, "disagree": 0}, "on_each_pair's_order": {"agree": 19, "disagree": 0, "too_close_to_tell": 2}}, "r²SCAN+rVV10 against rev-vdW-DF2": {"on_each_member's_sign": {"agree": 7, "disagree": 0}, "on_each_pair's_order": {"agree": 21, "disagree": 0}, "mean_difference": 0.163, "mean_absolute_difference_as_percent_of_the_mean_size": 13.2, "mean_absolute_difference_in_changes_between_members_as_percent_of_their_mean_size": 18.5}, "optB88-vdW against rev-vdW-DF2": {"on_each_member's_sign": {"agree": 7, "disagree": 0}, "on_each_pair's_order": {"agree": 20, "disagree": 0, "too_close_to_tell": 1}, "mean_difference": 0.02, "mean_absolute_difference_as_percent_of_the_mean_size": 4.6, "mean_absolute_difference_in_changes_between_members_as_percent_of_their_mean_size": 13.9}, "RPBE against rev-vdW-DF2": {"on_each_member's_sign": {"agree": 7, "disagree": 0}, "on_each_pair's_order": {"agree": 20, "disagree": 0, "too_close_to_tell": 1}, "mean_difference": -0.18, "mean_absolute_difference_as_percent_of_the_mean_size": 14.6, "mean_absolute_difference_in_changes_between_members_as_percent_of_their_mean_size": 17.4}}}, {"quantity": "the barrier, as the rise from the reactants to the highest of them, the top and the products, in eV", "methods_and_checks": ["Plane-wave PAW DFT. rev-vdW-DF2 made the structures and vibrations, from starts that learned potentials proposed, and r²SCAN+rVV10, optB88-vdW and RPBE are single points on those structures. optB88-vdW is close kin to rev-vdW-DF2, so their agreement shows little, and RPBE has no dispersion, so it binds large fragments too weakly. A star marks what is adsorbed. Each fragment is alone in its cell on a clean face, where a film that grows is crowded and rough. Energies are electronic, with no zero-point energy unless they say so. Against 15 barriers of small molecules on Ru, Rh, Ir and NiAl, derived from measurements (three are those of functionals that match molecular beams, one of them RPBE), the mean absolute error was 0.41 eV (46% of the mean size) in rev-vdW-DF2, 0.50 (55%) in r²SCAN+rVV10, 0.35 (39%) in optB88-vdW and 0.16 (18%) in RPBE. On average rev-vdW-DF2 put the 7 from the gas 0.56 eV (77%) too low, the 5 splittings on the surface 0.29 eV (31%) too low and the 3 recombinations 0.28 eV (22%) too high. In rev-vdW-DF2, 29 differences between them of over 0.2 eV (0.87 on average) were 58% off, and 86% had the right sign. So rev-vdW-DF2 missed our pass mark (0.2 eV and 25%, with differences under 50% off and 85% right in sign). RPBE met it. Trends between faces are barely tested. No measured case had a halogen, a precursor or a large ligand, or was on Mo or a silicide. In all 26 whole reactions that were checked against tabulated enthalpies (of metal halides, carbonyls and RuO₄), all four methods put the way from the gaseous precursor to the film too far uphill, by a mean 1.6 to 1.9 eV a molecule (47% to 57% of the mean size). Their spread doesn't show this error, and how it's shared among the steps is unknown."], "members": [{"member": "Ni(111)", "rev-vdW-DF2": 1.87, "r²SCAN+rVV10": 2.1, "optB88-vdW": 1.78, "RPBE": 1.53}, {"member": "NiAl(100)", "note": "On the lowest proposed path DFT couldn't converge this step's saddle, so the barrier is only an estimate, which may be too high or too low. No minimum was found for HCl on this face, so the barrier leaves out the products. With HCl as a gas they lie 2.40 eV above the reactants in rev-vdW-DF2, and 0.28 eV above this top, so freeing it takes at least that much more.", "rev-vdW-DF2": 2.12, "r²SCAN+rVV10": 2.35, "optB88-vdW": 2.19, "RPBE": 1.91}, {"member": "NiAl(110)", "rev-vdW-DF2": 1.47, "r²SCAN+rVV10": 1.71, "optB88-vdW": 1.42, "RPBE": 1.18}, {"member": "NiSi(010)", "note": "The top moves an atom of the slab by 0.85 Å, so it doesn't simply lie on the face as that was cut.", "rev-vdW-DF2": 1.25, "r²SCAN+rVV10": 1.41, "optB88-vdW": 1.3, "RPBE": 1.11}, {"member": "NiSi(111)", "note": "The minimum just before the top, with the reactants side by side, lies 0.16 eV below them apart, so the barrier from there is that much higher.", "rev-vdW-DF2": 1.18, "r²SCAN+rVV10": 1.37, "optB88-vdW": 1.21, "RPBE": 1.08}, {"member": "NiSi₂(111)", "r²SCAN+rVV10": 1.79, "optB88-vdW": 1.64, "RPBE": 1.54}, {"member": "Ni₂Al₃(10-11)", "rev-vdW-DF2": 2.09, "r²SCAN+rVV10": 2.3, "optB88-vdW": 2.17, "RPBE": 1.93}, {"member": "δ-Ni₂Si(100)", "note": "On a rigid slab the saddle has no imaginary mode, so its lowest one is left out of the rates.", "rev-vdW-DF2": 1.15, "r²SCAN+rVV10": 1.25, "optB88-vdW": 1.16, "RPBE": 1.02}]}]}